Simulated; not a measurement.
{"formula": "YBiO3", "space_group": "Pnma", "property": "Bader charges", "method": {"name": "r²SCAN, with Bader's analysis of the density", "program": "our DFT code", "known_error": "In our tests on over 100 crystals, our DFT code's and VASP's mean charges of an element differed by 0.01 e in the median, and by about 0.3 e at most, in perchlorates, where our DFT code's match a calculation with all the electrons."}, "notes": ["A Bader charge is not an oxidation state: in a salt it's usually smaller, and in an alloy it also counts how the atoms share the space.", "Our own script averages the atoms' charges, and gives any maximum of the density on a bond between two like atoms of a non-metal or metalloid to those atoms.", "The values leave out spin–orbit coupling.", "The remaining notes are on the crystal's structure and ground state.", "With spin–orbit coupling a gap in r²SCAN is usually too narrow, so it needn't be nearer the real one than the gap without."], "values": {"mean_charges_e": {"Y": 2.24, "Bi": 1.83, "O": -1.36}, "mean_basin_volumes_Å3": {"Y": 12.4, "Bi": 18.8, "O": 14.7}}, "structure": {"cell": {"a": 6.233, "b": 8.395, "c": 5.755}, "sites": [["Y", "4a", 0, 0, 0], ["Bi", "4c", 0.0302, 0.25, 0.4875], ["O", "4c", 0.4486, 0.25, 0.6484], ["O", "8d", 0.1798, 0.567, 0.6638]], "relaxed_in": "r²SCAN", "starting_structure": "a calculated one from the Alexandria database"}, "ground_state": {"method": "r²SCAN", "program": "our DFT code", "energy_above_hull_meV_per_atom": 53, "magnetic_order": "none"}, "notes_on_the_results": {"notes": ["The remaining notes are on the crystal's structure and ground state.", "Without spin–orbit coupling, a wide gap in r²SCAN of an oxide of Bi is typically within about 10% of the measured edge of absorption."]}, "run_times": {"this_property": ["Our DFT code, r²SCAN single point with Bader charges (20 atoms, 144 k-points): 24 s on 4 vCPUs (AMD EPYC)."]}}